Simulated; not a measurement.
{"material": "amorphous SiO₂/largely crystalline HfO₂ with an oxide layer of 50% Ho and 50% W", "family": "dipole layers between amorphous silica and largely crystalline hafnia", "design": {"dopant": "W", "codopant": "Ho", "share": 50}, "added_cations_1e14_per_cm2": {"Ho": 3.63, "W": 3.63}, "method": "Learned potentials made this structure. NEP89 quenched the two films, and PET-MAD relaxed them, and then, with every mass set to 25 u, melted the middle of the stack at 5000 K, held it at 3200 K for 4.5 ps, cooled it to 1400 K in 9 ps and then to 100 K, and relaxed it. r²SCAN in our DFT code at 500 eV (PAW, Γ point, dipole correction) then relaxed it for up to 12 steps, towards 0.12 eV/Å. Atoms tagged 0 stayed where the potentials put them, and those tagged 2 moved as one body. The undoped stacks' and crystalline oxides' values were calculated beforehand in our DFT code, with the same PAW files. A threshold shift is the vacuum step of a blank, which is the same stack with a layer of HfO₂, less this stack's. The learned potential is poor for open 4f shells, so it melted Y in place of Ho, and only the DFT relaxation tells the two apart. There Ho is trivalent, with its 4f electrons held in the core, so their levels are left out of the gap.", "check_against_measurements": "This method missed its check: for six elements, differences between mean shifts were 0.32 V off, where 0.25 was allowed and predicting no change gives 0.44. That supports a large change's direction, and not its size. The other quantities are unchecked. No measured shift was compared for Ho. No measured shift was compared for W.", "limits": "There is no silicon channel, gate metal or fixed charge, and the layer was put at the interface by hand. The potentials have no explicit long-range electrostatics. PET-MAD's energies favour large dipoles more than r²SCAN's do, so it probably exaggerates differences between layers. The slab's free faces can set its gap. The melt's height is fixed by an assumed volume for each oxide, which the added thickness mostly repeats.", "note": "This is one small glass. Its step scatters from glass to glass by 0.6 to 1.2 V, depending on the layer, so only the mean of many is a prediction. A state's shares are as our DFT code divides it among the atoms, and another division would give other shares.", "caution": "Some of these results are doubtful; see the notes after them.", "zero_of_the_shifts": "The blank only adds HfO₂ to HfO₂, which should shift nothing, yet its vacuum step lies 0.26 ± 0.05 V from that of the stack with no layer, for an unknown cause. So the zero of these shifts is unsure by about that much, and those from the blank were mostly more negative than the measured ones. This layer's mean shift is negative from the blank and positive from the stack with no layer, so the calculation doesn't show which way it moves a threshold.", "threshold_shift_of_all_cells_V": {"mean": -0.226, "standard_error": 0.082, "cells": 126, "mean_from_the_stack_with_no_layer": 0.037}, "r2SCAN": {"vacuum_step_hafnia_less_silica_eV": -1.806, "slab_gap_eV": 2.803, "highest_filled_state_shares": {"O": 0.93, "Si": 0.03, "Hf": 0.02, "W": 0.0, "Ho": 0.01}, "lowest_empty_state_shares": {"O": 0.39, "Si": 0.0, "Hf": 0.05, "W": 0.56, "Ho": 0.0}, "threshold_shift_V": 0.84, "largest_force_left_eV_per_angstrom": 0.1, "dopants": {"Ho": {"effective_coordination_number": 5.04, "oxygen_bond_angstrom": 2.235, "share_of_its_oxygens_on_Si": 0.3, "share_of_its_oxygens_on_Hf": 0.45}, "W": {"effective_coordination_number": 4.46, "oxygen_bond_angstrom": 1.823, "share_of_its_oxygens_on_Si": 0.0, "share_of_its_oxygens_on_Hf": 0.56}}, "Si_O_Si_bridges": 44, "oxygens_on_one_Si": 8, "O_O_bonds": 0}, "HSE06_on_that_structure": {"vacuum_step_hafnia_less_silica_eV": -1.942, "slab_gap_eV": 3.879}, "structure_from_the_learned_potentials": {"cell_angstrom": [10.5, 10.5, 30.0], "elements": "O Si Si Si O O O Si O O O O O O O Si O O Si Si O O Si O O Si O O Si O Si O Si O Si O O O Si O O O O O Si Si O O O Si O O O O Si O O Si O O O O O Si O Si O Si Si Si O O O O Hf O O O Hf Hf O Hf O Hf Hf O O Hf O O O O Hf O O O O Hf Hf O O O Hf O O Hf O O O O Hf O Hf Hf O O Hf Hf Hf O O O O O O O O O Hf O O Hf Hf Hf Hf O O O O Hf O O O O O O W O W O O O O Ho Ho O W O Ho O O O O O W O Ho O O O", "tags": "00010101100101010011101101110001011110000001000010010101011110101100010112121211111222221212111212222222112122211212121121221211112122121122211111111111111111111111111111", "positions_angstrom": [[7.743, 0.365, 5.528], [9.655, 6.299, 8.147], [7.18, 1.645, 6.403], [8.047, 6.222, 10.948], [1.966, 5.513, 5.73], [2.578, 3.973, 9.598], [10.245, 7.582, 7.362], [2.55, 9.459, 10.284], [2.459, 0.555, 10.587], [6.762, 8.245, 5.334], [7.498, 1.3, 7.981], [10.312, 0.238, 10.478], [8.402, 5.485, 7.496], [9.274, 8.602, 11.177], [0.429, 5.288, 8.069], [0.013, 9.551, 11.547], [3.124, 0.401, 6.755], [3.268, 7.054, 7.493], [4.181, 7.144, 10.904], [2.807, 4.751, 10.989], [8.988, 6.031, 12.268], [9.973, 4.476, 5.777], [9.741, 3.558, 14.706], [5.657, 4.231, 13.513], [5.882, 6.712, 7.321], [8.93, 6.326, 13.853], [6.91, 5.032, 11.166], [7.226, 10.064, 10.079], [1.796, 0.036, 7.625], [5.55, 1.588, 6.204], [4.544, 6.226, 8.079], [1.39, 8.776, 11.204], [3.195, 3.532, 8.171], [9.066, 6.345, 9.677], [1.184, 2.964, 12.361], [2.437, 2.086, 12.741], [10.477, 2.926, 13.433], [1.057, 1.199, 8.519], [6.973, 10.341, 8.53], [4.412, 6.795, 5.194], [4.245, 4.676, 7.697], [9.366, 8.758, 5.343], [4.045, 2.17, 8.28], [4.3, 4.195, 11.445], [7.913, 9.271, 5.923], [8.308, 4.665, 6.099], [7.144, 5.593, 5.296], [2.264, 9.379, 8.67], [1.712, 4.492, 12.146], [2.872, 6.86, 5.915], [5.365, 10.351, 8.172], [4.917, 6.554, 9.591], [7.734, 9.245, 7.572], [3.933, 8.736, 10.75], [6.051, 6.814, 5.709], [0.64, 2.583, 10.873], [7.751, 3.126, 6.073], [7.706, 9.019, 11.22], [0.628, 9.395, 19.111], [4.985, 6.577, 12.202], [4.496, 0.037, 16.572], [1.903, 3.441, 7.159], [7.092, 7.555, 10.939], [0.908, 4.65, 6.636], [2.761, 6.36, 10.837], [5.559, 5.036, 12.108], [0.64, 10.018, 6.654], [0.274, 8.526, 6.162], [4.538, 0.976, 7.322], [1.022, 1.232, 10.12], [1.712, 7.989, 5.525], [10.34, 10.134, 13.037], [6.853, 1.035, 17.324], [2.169, 5.81, 22.984], [7.355, 0.449, 19.302], [10.142, 2.314, 22.778], [0.618, 5.601, 19.003], [2.17, 9.31, 22.987], [4.854, 2.254, 20.622], [2.009, 4.131, 19.426], [3.496, 0.83, 20.954], [1.708, 2.3, 16.797], [6.581, 9.082, 19.485], [3.636, 9.309, 24.385], [6.3, 0.566, 23.283], [7.415, 2.317, 22.985], [4.887, 5.815, 22.8], [6.3, 7.564, 23.283], [5.396, 7.555, 21.188], [4.93, 0.563, 24.757], [3.61, 3.914, 20.612], [7.746, 4.066, 24.801], [7.456, 4.163, 19.123], [6.242, 0.687, 21.214], [3.295, 1.862, 18.249], [7.412, 9.316, 22.988], [5.32, 2.682, 15.919], [3.635, 2.308, 24.385], [8.892, 2.314, 24.365], [10.184, 7.564, 24.732], [7.744, 0.567, 24.8], [10.141, 5.813, 22.778], [3.634, 5.809, 24.382], [4.887, 9.314, 22.802], [2.119, 4.222, 17.411], [10.098, 5.929, 20.683], [2.487, 7.558, 24.801], [10.305, 7.862, 16.928], [2.488, 4.059, 24.8], [4.931, 7.56, 24.758], [1.056, 0.559, 23.266], [0.901, 2.373, 19.161], [4.927, 5.667, 20.678], [1.055, 4.059, 23.263], [6.141, 4.008, 21.11], [2.487, 0.559, 24.806], [9.918, 2.28, 20.599], [8.892, 5.813, 24.365], [2.191, 0.325, 19.472], [3.53, 5.968, 19.109], [10.186, 4.061, 24.733], [0.833, 0.534, 21.08], [10.183, 0.564, 24.733], [4.931, 4.063, 24.759], [0.74, 7.578, 21.22], [4.888, 2.316, 22.802], [7.074, 9.243, 15.453], [6.33, 5.9, 19.288], [4.9, 9.48, 20.611], [8.904, 7.472, 20.056], [2.17, 2.308, 22.987], [8.815, 9.537, 14.144], [1.055, 7.56, 23.263], [8.891, 9.314, 24.365], [9.968, 9.161, 20.706], [7.414, 5.814, 22.986], [0.065, 3.317, 16.102], [8.873, 0.39, 20.707], [7.745, 7.564, 24.8], [6.3, 4.065, 23.284], [10.14, 9.314, 22.778], [8.727, 9.664, 18.242], [1.296, 0.282, 17.294], [8.17, 5.221, 17.576], [4.756, 5.243, 16.498], [8.867, 4.302, 20.554], [5.167, 1.669, 17.386], [5.188, 7.792, 17.388], [10.312, 9.585, 17.321], [9.667, 10.388, 15.837], [4.423, 8.284, 14.685], [7.481, 6.237, 14.5], [2.406, 6.892, 16.599], [0.452, 5.593, 16.799], [6.704, 4.538, 15.453], [3.315, 9.204, 19.495], [5.326, 9.65, 15.162], [5.692, 3.099, 18.658], [7.42, 7.51, 18.277], [9.56, 7.768, 14.194], [5.27, 0.714, 19.155], [5.177, 0.388, 13.903], [2.831, 2.195, 15.346], [8.391, 2.289, 19.172], [3.948, 6.515, 17.381], [9.942, 5.247, 14.654], [4.214, 2.406, 13.734], [7.445, 9.615, 12.692], [8.221, 3.178, 14.837], [0.823, 4.08, 21.136]]}, "structure_after_r2SCAN": {"cell_angstrom": [10.5, 10.5, 30.0], "elements": "O Si Si Si O O O Si O O O O O O O Si O O Si Si O O Si O O Si O O Si O Si O Si O Si O O O Si O O O O O Si Si O O O Si O O O O Si O O Si O O O O O Si O Si O Si Si Si O O O O Hf O O O Hf Hf O Hf O Hf Hf O O Hf O O O O Hf O O O O Hf Hf O O O Hf O O Hf O O O O Hf O Hf Hf O O Hf Hf Hf O O O O O O O O O Hf O O Hf Hf Hf Hf O O O O Hf O O O O O O W O W O O O O Ho Ho O W O Ho O O O O O W O Ho O O O", "tags": "00010101100101010011101101110001011110000001000010010101011110101100010112121211111222221212111212222222112122211212121121221211112122121122211111111111111111111111111111", "positions_angstrom": [[7.743, 0.365, 5.528], [9.655, 6.299, 8.147], [7.18, 1.645, 6.403], [8.093, 6.273, 10.99], [1.966, 5.513, 5.73], [2.639, 3.936, 9.643], [10.245, 7.582, 7.362], [2.55, 9.469, 10.281], [2.453, 0.565, 10.588], [6.762, 8.245, 5.334], [7.498, 1.3, 7.981], [10.313, 0.223, 10.417], [8.402, 5.485, 7.496], [9.284, 8.635, 11.228], [0.429, 5.288, 8.069], [0.029, 9.59, 11.535], [3.124, 0.401, 6.755], [3.268, 7.054, 7.493], [4.187, 7.155, 10.9], [2.848, 4.734, 11.026], [9.053, 6.121, 12.308], [9.973, 4.476, 5.777], [9.88, 3.755, 14.816], [5.728, 4.381, 13.612], [5.882, 6.712, 7.321], [9.027, 6.465, 13.887], [6.955, 5.087, 11.241], [7.235, 10.08, 10.084], [1.796, 0.036, 7.625], [5.55, 1.588, 6.204], [4.544, 6.226, 8.079], [1.4, 8.793, 11.218], [3.195, 3.532, 8.171], [9.08, 6.358, 9.688], [1.226, 2.946, 12.433], [2.49, 2.075, 12.801], [10.565, 3.015, 13.566], [1.057, 1.199, 8.519], [6.973, 10.341, 8.53], [4.412, 6.795, 5.194], [4.245, 4.676, 7.697], [9.366, 8.758, 5.343], [4.045, 2.17, 8.28], [4.34, 4.222, 11.569], [7.913, 9.271, 5.923], [8.308, 4.665, 6.099], [7.144, 5.593, 5.296], [2.264, 9.379, 8.67], [1.755, 4.469, 12.177], [2.872, 6.86, 5.915], [5.365, 10.351, 8.172], [4.917, 6.534, 9.598], [7.734, 9.245, 7.572], [3.932, 8.74, 10.732], [6.051, 6.814, 5.709], [0.632, 2.544, 10.967], [7.751, 3.126, 6.073], [7.718, 9.064, 11.249], [0.774, 9.648, 19.186], [4.998, 6.643, 12.214], [4.677, 0.257, 16.669], [1.903, 3.441, 7.159], [7.117, 7.592, 10.977], [0.908, 4.65, 6.636], [2.783, 6.341, 10.868], [5.608, 5.119, 12.176], [0.64, 10.018, 6.654], [0.274, 8.526, 6.162], [4.538, 0.976, 7.322], [1.02, 1.243, 10.122], [1.712, 7.989, 5.525], [10.383, 10.268, 12.991], [7.034, 1.301, 17.433], [2.32, 6.06, 23.101], [7.526, 0.663, 19.403], [10.293, 2.565, 22.895], [0.743, 5.825, 19.061], [2.32, 9.561, 23.104], [5.016, 2.488, 20.739], [2.147, 4.374, 19.529], [3.644, 1.075, 21.035], [1.876, 2.543, 16.866], [6.75, 9.307, 19.621], [3.786, 9.559, 24.502], [6.45, 0.816, 23.4], [7.566, 2.568, 23.102], [5.038, 6.066, 22.918], [6.45, 7.814, 23.4], [5.503, 7.803, 21.301], [5.081, 0.813, 24.874], [3.762, 4.141, 20.695], [7.896, 4.316, 24.918], [7.586, 4.398, 19.23], [6.406, 0.93, 21.328], [3.447, 2.06, 18.297], [7.563, 9.566, 23.105], [5.464, 2.864, 15.992], [3.786, 2.559, 24.502], [9.043, 2.564, 24.482], [10.335, 7.815, 24.849], [7.895, 0.817, 24.917], [10.291, 6.064, 22.895], [3.785, 6.06, 24.5], [5.038, 9.565, 22.918], [2.297, 4.454, 17.518], [10.261, 6.174, 20.773], [2.638, 7.809, 24.918], [10.531, 8.059, 17.02], [2.638, 4.31, 24.918], [5.081, 7.811, 24.875], [1.206, 0.81, 23.383], [1.049, 2.62, 19.274], [5.065, 5.907, 20.804], [1.206, 4.309, 23.38], [6.284, 4.244, 21.229], [2.638, 0.809, 24.923], [10.072, 2.518, 20.706], [9.043, 6.063, 24.482], [2.342, 0.562, 19.551], [3.677, 6.231, 19.239], [10.336, 4.311, 24.85], [0.996, 0.771, 21.19], [10.334, 0.814, 24.85], [5.081, 4.313, 24.876], [0.911, 7.814, 21.329], [5.039, 2.566, 22.919], [7.184, 9.525, 15.474], [6.498, 6.152, 19.469], [5.05, 9.729, 20.708], [9.078, 7.72, 20.152], [2.321, 2.558, 23.104], [8.892, 9.694, 14.141], [1.205, 7.811, 23.38], [9.042, 9.564, 24.482], [10.159, 9.399, 20.811], [7.565, 6.065, 23.103], [0.243, 3.586, 16.2], [9.044, 0.607, 20.796], [7.896, 7.814, 24.917], [6.45, 4.315, 23.401], [10.291, 9.564, 22.895], [8.869, 9.883, 18.279], [1.389, 0.548, 17.353], [8.208, 5.458, 17.669], [4.949, 5.432, 16.673], [9.02, 4.564, 20.645], [5.334, 1.899, 17.482], [5.38, 8.0, 17.515], [10.455, 9.792, 17.369], [9.823, 10.486, 15.836], [4.538, 8.504, 14.788], [7.582, 6.37, 14.539], [2.61, 7.098, 16.679], [0.7, 5.842, 16.845], [6.806, 4.715, 15.529], [3.478, 9.455, 19.569], [5.432, 9.899, 15.201], [5.822, 3.343, 18.748], [7.561, 7.708, 18.424], [9.622, 7.926, 14.224], [5.442, 0.948, 19.263], [5.236, 0.629, 13.937], [2.958, 2.508, 15.387], [8.524, 2.527, 19.322], [4.134, 6.731, 17.506], [10.081, 5.433, 14.696], [4.268, 2.589, 13.731], [7.472, 9.683, 12.716], [8.363, 3.382, 15.011], [0.985, 4.348, 21.248]]}, "notes_on_the_results": {"known_limit": "Where our DFT code holds a lanthanide's 4f shell in the core, it uses pslibrary's PAW files with an added f projector. That projector was set by agreement with VASP, so a repeat in VASP isn't wholly independent. "}, "run_times": ["melt and quench of 2 cells with the learned potential PET-MAD, 64 runs (170 atoms): 2,266 to 6,085 s each on 4 vCPUs (AMD EPYC, Intel Xeon).", "r²SCAN relaxation in our DFT code, 127 runs (170 atoms): 151 to 2,371 s each on 16 vCPUs (AMD EPYC, Intel Xeon).", "HSE06 single point in our DFT code, 4 runs (170 atoms): 523 to 592 s each on 16 vCPUs (AMD EPYC)."]}